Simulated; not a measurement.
{"formula": "K2Co3AcF12", "space_group": "R-3", "property": "band gap", "method": {"name": "HSE06, without phonons or spin–orbit coupling", "program": "dft", "known_error": "In our tests HSE06 and r²SCAN disagreed on which magnets are half-metals, as on Co₂MnSi and Co₂FeSi, and we have no test of one spin's gap against measurement."}, "notes": ["HSE06 exaggerates a metal's splitting of the spins, and can make a half-metal of one that really has no such gap, or no moments.", "The calculation keeps the crystal's symmetry, so it could miss a gap that needs orbitals or charges to order, or atoms to pair.", "The remaining notes are on the crystal's structure and ground state.", "r²SCAN+U can choose the wrong magnetic order, or give one to a crystal that really has none.", "With a U, an order of the d orbitals can distort a crystal far more than it really does."], "caution": "The crystal's structure or ground state is in some doubt; see the notes after the results.", "values": {"band_gap_eV": 0.0, "gap_of_one_spin_eV": 6.95, "sizes_of_the_largest_moments_within_atomic_spheres_μB": {"Co": 2.86}}, "structure": {"cell": {"a": 7.524, "c": 16.551}, "sites": [["K", "6c", 0, 0, 0.3862], ["Co", "9d", 0.5, 0, 0.5], ["Ac", "3a", 0, 0, 0], ["F", "18f", 0.0387, 0.5157, 0.3833], ["F", "18f", 0.0857, 0.5444, 0.8063]], "relaxed_in": "r²SCAN+U (U = 2.3 eV on Co)", "starting_structure": "a calculated one from the Alexandria database"}, "ground_state": {"method": "r²SCAN+U", "program": "dft", "energy_above_hull_meV_per_atom": 66, "band_gap_eV": 0.0, "band_gap_with_spin_orbit_eV": 0.0, "magnetic_order": "ferromagnetic", "kind_of_order_is_decided_in_this_method": false}, "notes_on_the_results": {"notes": ["The bands touch, cross or nearly do, so any gap is under 0.05 eV.", "The band edges aren't followed once the gap has closed, so how far the bands overlap or have crossed is unknown.", "It is a half-metal in HSE06: the majority spin has a gap of 6.95 eV, with the Fermi level about 1.8 eV above the gap's lower edge.", "In r²SCAN+U it is a half-metal too.", "The remaining notes are on the crystal's structure and ground state.", "The crystal's structure is within 0.1 Å of space group R-3m.", "The crystal's relaxation began in space group R-3m with 18 atoms in the primitive cell, and didn't keep that symmetry.", "The magnetic order is undecided, since the lowest states are too close to rank with confidence.", "The ground state's Fermi level lies about 0.2 eV above a gap of about 0.7 eV, with 2 electrons between them for every 18 atoms, and about 0.2 eV below a gap of about 2.6 eV, with 1 hole between them for every 18 atoms.", "The crystal comes out as a metal with its U, which suits insulators: a U favours moments, and an order of charges or orbitals that would open a gap can be missed."]}, "run_times": {"this_property": ["HSE06 single point with band energies, 2 runs (18 atoms, 3×3×3 k-mesh, bands at 4 k-points, spin-polarised): 65 s to 1.8 min each on 32 vCPUs (Intel Xeon).", "PBEsol+U single point, 2 runs (18 atoms, 2×2×2 k-mesh, spin-polarised): 9 to 94 s each on 4 vCPUs (Intel Xeon).", "PBEsol+U search for the lowest filling of the orbitals (18 atoms, 2×2×2 k-mesh, spin-polarised, light settings): 4.2 min on 4 vCPUs (Intel Xeon).", "Together these used 1.9 vCPU-hours."]}}